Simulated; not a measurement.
{"formula": "CdIn2TiO6", "space_group": "R3", "property": "band gap", "method": {"name": "HSE06, without phonons or spin–orbit coupling, but for the values that name the coupling", "program": "dft", "known_error": "In our tests on 25 oxides of early transition metals to which it gave 2 to 4 eV, HSE06 missed the measured gap, mostly an edge of absorption, by 0.4 eV on average, and was usually too wide."}, "notes": ["HSE06's band edges were sought on its k-mesh, at points where the ground state's bands lie at or near their edges, and where its own levels pointed to a narrower gap. So a place that symmetry doesn't fix is usually taken from those bands, and is only rough.", "Coordinates of k are in the reciprocal axes of the conventional cell."], "values": {"band_gap_eV": 3.58, "gap_type": "indirect", "valence_top_at": "near k = (0, 0, 1)", "conduction_bottom_at": "Γ", "least_direct_gap_eV": 3.85, "least_direct_gap_at": "Γ", "band_gap_with_spin_orbit_eV": 3.57}, "structure": {"cell": {"a": 5.431, "c": 14.451}, "sites": [["Cd", "3a", 0, 0, 0], ["In", "3a", 0, 0, 0.2214], ["In", "3a", 0, 0, 0.7255], ["Ti", "3a", 0, 0, 0.5148], ["O", "9b", 0.0284, 0.3389, 0.1233], ["O", "9b", 0.0641, 0.6827, 0.28]], "relaxed_in": "r²SCAN", "starting_structure": "a calculated one from the Alexandria database"}, "ground_state": {"method": "r²SCAN", "program": "dft", "energy_above_hull_meV_per_atom": 54, "band_gap_eV": 2.62, "magnetic_order": "none"}, "notes_on_the_results": {"notes": ["The gap with spin–orbit coupling is HSE06's, less the 0.01 eV that the coupling takes from the gap in r²SCAN on this structure."]}, "run_times": {"this_property": ["HSE06 single point with band energies (10 atoms, 98 k-points, bands at 5 k-points): 24 s on 16 vCPUs (Intel Xeon).", "r²SCAN+SOC single point with band energies (10 atoms, 98 k-points, with a search for the band edges over many further k-points): 21 s on 16 vCPUs (Intel Xeon).", "Together these used 12 vCPU-minutes.", "Of these, the runs added for a study of the band edges with spin–orbit coupling (methods run: r²SCAN+SOC) used 5.6 vCPU-minutes.", "A calculation may also rest on runs that weren't added for it."]}}